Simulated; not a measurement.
{"formula": "Mn13Si3", "space_group": "P4mm", "property": "Bader charges", "method": {"name": "r²SCAN, with Bader's analysis of the density", "program": "our DFT code", "known_error": "In our tests on over 100 crystals, our DFT code's and VASP's mean charges of an element differed by 0.01 e in the median, and by about 0.3 e at most, in perchlorates, where our DFT code's match a calculation with all the electrons."}, "notes": ["Sites are numbered by element in the order of the structure's list, and are given only where an element's atoms differ by 0.05 e or more.", "A Bader charge is not an oxidation state: in a salt it's usually smaller, and in an alloy it also counts how the atoms share the space.", "Our own script averages the atoms' charges, and gives any maximum of the density on a bond between two like atoms of a non-metal or metalloid to those atoms.", "Electrons between the atoms, as in an electride, count as an atom's unless the density has a maximum there.", "The remaining notes are on the crystal's structure and ground state.", "r²SCAN can give a metal moments that are too large, or that the real one lacks, and can choose the wrong order.", "r²SCAN's large moments on Mn made several metals' volumes over 5% too large in our tests."], "caution": "The crystal's structure or ground state is in some doubt; see the notes after the results.", "structure": {"cell": {"a": 5.304, "c": 7.131}, "sites": [["Mn", "1a", 0, 0, 0], ["Mn", "1a", 0, 0, 0.4734], ["Mn", "1b", 0.5, 0.5, 0.5038], ["Mn", "2c", 0.5, 0, 0.9878], ["Mn", "4d", 0.2473, 0.2473, 0.7359], ["Mn", "4d", 0.2571, 0.2571, 0.2426], ["Si", "1b", 0.5, 0.5, 0.9826], ["Si", "2c", 0.5, 0, 0.4899]], "relaxed_in": "r²SCAN", "starting_structure": "a calculated one, made by putting other elements into a structure from the Materials Project or the Crystallography Open Database and relaxing it with the learned potential PET-OMat"}, "values": {"mean_charges_e": {"Mn": 0.15, "Si": -0.66}, "charges_of_unlike_sites_e": {"Mn1": 0.19, "Mn2": 0.3, "Mn3": 0.28, "Mn4": 0.24, "Mn5": 0.1, "Mn6": 0.09}, "mean_basin_volumes_Å3": {"Mn": 11.9, "Si": 15.3}}, "ground_state": {"method": "r²SCAN", "program": "our DFT code", "energy_above_hull_meV_per_atom": 60, "magnetic_order": "antiferromagnetic", "kind_of_order_is_decided_in_this_method": false}, "notes_on_the_results": {"notes": ["The remaining notes are on the crystal's structure and ground state.", "The crystal's relaxation began in space group Pm-3m with 16 atoms in the primitive cell, and didn't keep that symmetry.", "The magnetic order is undecided, since the lowest states are too close to rank with confidence."]}, "run_times": {"this_property": ["Our DFT code, r²SCAN single point with Bader charges (32 atoms, 256 k-points, spin-polarised): 2.4 min on 16 vCPUs (AMD EPYC)."]}}